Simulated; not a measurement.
{"formula": "Sc6P3Se2S", "space_group": "C2/m", "property": "optical response and colour of a metal", "method": {"name": "r²SCAN", "program": "dft", "known_error": "In our tests on 21 metals, its reflectance near 633 nm missed the measured one by 4 percentage points in the median, but by 19 to 28 in copper, TiN and AuAl₂, and in an earlier test by 38 in VN."}, "notes": ["The spectrum is that of independent particles, without local fields or spin–orbit coupling. The free electrons' damping isn't calculated, but taken as 0.1 eV. The transitions between bands are smeared by 0.1 eV, and their lifetimes, which would smooth peaks and dips, are left out.", "A reflectance is a flat surface's at normal incidence, and the colour is that of its mirror reflection in daylight. They and ε are means over polarisations. The film is free-standing and has that mean ε, and the sunlight is AM1.5G. The sphere is far smaller than the wavelength, and a value for a range is a mean over photon energy.", "The lowest plasmon is taken as the first energy at which ε₁ rises through zero with an ε₂ under 2, or under 5 if that zero is sharp. The strongest peak of energy loss can lie far higher."], "structure": {"cell": {"a": 16.552, "b": 3.766, "c": 7.612, "beta": 104.05}, "sites": [["Sc", "4i", 0.161, 0, 0.0975], ["Sc", "4i", 0.1684, 0, 0.569], ["Sc", "4i", 0.4945, 0, 0.7545], ["P", "2a", 0, 0, 0], ["P", "4i", 0.3326, 0, 0.6653], ["Se", "4i", 0.3337, 0, 0.1664], ["S", "2c", 0, 0, 0.5]], "relaxed_in": "r²SCAN", "starting_structure": "a calculated one from the Alexandria database"}, "values": {"unscreened_plasma_energy_of_free_electrons_eV": 4.23, "least_unscreened_plasma_energy_over_polarisations_eV": 3.48, "polarisation_of_plasmon_and_onset": "in the direction in which the crystal conducts best", "lowest_plasmon_eV": 1.54, "interband_onset_eV": null, "width_of_clear_window_above_plasmon_eV": 0.0, "reflectance_percent": {"450 nm": 31, "550 nm": 27, "633 nm": 24, "650 nm": 23}, "permittivity_at_633_nm": {"ε1": 5.1, "ε2": 4.8}, "interband_ε2": {"0.5 eV": 4.4, "0.75 eV": 1.6, "1 eV": 5.0, "1.25 eV": 5.2, "1.5 eV": 3.2, "2 eV": 4.7, "3 eV": 8.0, "5 eV": 9.0}, "colour_CIELAB": {"L*": 58, "a*": -1, "b*": -7, "C*": 7}, "sunlight_absorbed_by_an_opaque_piece_percent": 58, "daylight_through_a_10_nm_film_percent": 56, "width_of_hyperbolic_range_eV": 0.0, "absorption_of_a_small_sphere_in_water_um2_per_um3": {"400 to 700 nm": 12, "700 to 1350 nm": 17}, "mean_interband_ε2_from_800_to_2500_nm": 3.8}, "ground_state": {"method": "r²SCAN", "program": "dft", "energy_above_hull_meV_per_atom": 13, "magnetic_order": "none"}, "notes_on_the_results": {"notes": ["The free electrons' plasma energy is 4.23 eV (4.6 at 38° from a, 4.5 along b and 3.5 at 24° from c). The plasmon is given for light polarised in the direction in which the crystal conducts best. With the transitions between bands, the lowest plasmon lies at 1.54 eV, where that polarisation's ε₁ rises through zero and ε₂, with the free electrons' part, is 2.3. With such a loss a zero counts only if its width is under a fifth of its energy, and this one's width is 0.23 eV, which depends on the assumed damping.", "Up to 8 eV, the mean ε₂ of the transitions between bands has local peaks of 6.8 at 1.1 eV and 9.4 at 5.2 eV. For light polarised in the direction in which the crystal conducts best, the ε₂ of the transitions between bands is already over 1 at 0.3 eV, the lowest energy that is looked at, so no onset is given. It is over 1 at the plasmon, so no clear window, in which it would stay under 1, opens there.", "At 633 nm, depending on the polarisation, the reflectance runs from 21 to 28%, a contrast of 6 points by the unrounded values.", "Between 0.5 and 5 eV, a small sphere of it in water absorbs with its most prominent peak at 1.38 eV, where its cross-section for each volume is 42 μm² per μm³ and ε is −3.3 + 2.5i for the polarisation that absorbs most. The sphere's plasmon needs ε₁ near −3.5 and a small ε₂.", "From 5.76 eV to 6.78 eV, ε₁ is negative for one polarisation and positive for another, and that is the widest of several such stretches. But to count as hyperbolic it has to be larger in size than ε₂ in both, and no such range is 0.05 eV wide. Within that stretch it comes nearest at 6.48 eV, where ε is −0.98 + 5.4i along b and 0.94 + 5.9i at 35° from c."]}, "run_times": {"this_property": ["r²SCAN single point with independent-particle optics (12 atoms, 288 k-points, 158 bands, k·p interpolation between the k-points): 51 s on 16 vCPUs (AMD EPYC)."]}}